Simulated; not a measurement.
{"series": "A film of a wurtzite-type crystal (0001), 10 cation planes thick, at the polar bulk's lattice, between Ru(0001) electrodes", "what_changes": "the film", "about": "These values are gathered from the members' own records, and the series may have further members that aren't given here. A pair of members is compared in the methods that have both. The methods disagree on it if two put it in opposite orders, each by more than any stated margin, and it's otherwise too close to tell if one is within that margin. Signs are counted likewise. A percentage is null where the mean size is within the margin. Agreement between methods doesn't show that they're right.", "quantities": [{"quantity": "the electron barrier at the top electrode, with the polarisation pointing towards it, with HSE06's band edges, in eV", "methods_and_checks": ["Each is a shorted, periodic stack at 0 K, relaxed in r²SCAN+rVV10 in VASP from one domain, with interfaces that the learned potential PET-MAD proposed. The other methods are single points on that structure. The electrodes are strained onto the film, by amounts and in cells that can differ between members. An alloy is one ordered arrangement. A stack with an electrode of pure Fe, Co or Ni has collinear spin, and any other has no spin, even if it's magnetic. A barrier is the distance from the Fermi level to the film's band edge, extrapolated to its outermost cations along the straight line of the electrostatic potential at its middle's atoms, whose slope is the field. In a polar (001) fluorite that line is fitted with a tail from each face, which falls to 31% a plane, so its field is the one that the middle would have without the faces' distortions. The values with HSE06's edges are r²SCAN+rVV10's, moved by HSE06's shift of the edge in the film's bulk, so for one bulk their changes are r²SCAN+rVV10's own. These ideal interfaces miss our marks against measured ones, which are rough, oxidised and full of defects. Our 52 barriers with HSE06's edges are a mean of 0.6 eV (28%) off, counting three that we couldn't calculate as wholly wrong, and their changes between electrodes 0.47 eV (94%), with 71% of signs right. In GaN the Fermi level always came out too near the valence band, by up to 1.2 eV. In our own tests, HSE06 in the whole stack differed from its edges alone by a mean of 0.15 eV, and by up to 0.7 (25%). An electrode twice as thick moved two stacks' barriers by up to 0.07 eV (3%), and Quantum ESPRESSO matched VASP's PBEsol barriers to a mean of 0.01 eV (under 1%). Faces of nearly the same energy can have very different barriers, and the search can miss a lower one. Between HfO₂, Hf₀.₅Zr₀.₅O₂ and ZrO₂ on one electrode, beyond the usual shift between those films, 30% of the barriers differed by over 0.25 eV (14% of their mean), and the worst by 2.5 eV, which can reverse the change on switching. So such a difference may come from the face that was found, and not from the film or electrode."], "members": [{"member": "AlN", "note": "Its cell has 25 Å², with an electrode strained by up to 1%. It has doubts on the k-mesh.", "HSE06's edges on r²SCAN+rVV10's line-up": 3.3}, {"member": "Al₀.₆₇Sc₀.₃₃N", "note": "Its cell has 83 Å², with an electrode strained by up to 1%.", "HSE06's edges on r²SCAN+rVV10's line-up": 2.09}]}, {"quantity": "the electron barrier at the top electrode, with the polarisation pointing towards it, in eV", "methods_and_checks": ["Each is a shorted, periodic stack at 0 K, relaxed in r²SCAN+rVV10 in VASP from one domain, with interfaces that the learned potential PET-MAD proposed. The other methods are single points on that structure. The electrodes are strained onto the film, by amounts and in cells that can differ between members. An alloy is one ordered arrangement. A stack with an electrode of pure Fe, Co or Ni has collinear spin, and any other has no spin, even if it's magnetic. A barrier is the distance from the Fermi level to the film's band edge, extrapolated to its outermost cations along the straight line of the electrostatic potential at its middle's atoms, whose slope is the field. In a polar (001) fluorite that line is fitted with a tail from each face, which falls to 31% a plane, so its field is the one that the middle would have without the faces' distortions. These ideal interfaces miss our marks against measured ones, which are rough, oxidised and full of defects. Our 52 barriers with HSE06's edges are a mean of 0.6 eV (28%) off, counting three that we couldn't calculate as wholly wrong, and their changes between electrodes 0.47 eV (94%), with 71% of signs right. In GaN the Fermi level always came out too near the valence band, by up to 1.2 eV. In our own tests, HSE06 in the whole stack differed from its edges alone by a mean of 0.15 eV, and by up to 0.7 (25%). An electrode twice as thick moved two stacks' barriers by up to 0.07 eV (3%), and Quantum ESPRESSO matched VASP's PBEsol barriers to a mean of 0.01 eV (under 1%). Faces of nearly the same energy can have very different barriers, and the search can miss a lower one. Between HfO₂, Hf₀.₅Zr₀.₅O₂ and ZrO₂ on one electrode, beyond the usual shift between those films, 30% of the barriers differed by over 0.25 eV (14% of their mean), and the worst by 2.5 eV, which can reverse the change on switching. So such a difference may come from the face that was found, and not from the film or electrode."], "members": [{"member": "AlN", "note": "Its cell has 25 Å², with an electrode strained by up to 1%. It has doubts on the k-mesh.", "r²SCAN+rVV10": 3.2, "PBEsol": 2.71, "LDA": 2.8, "RPBE": 2.8, "TASK": 4.03}, {"member": "Al₀.₆₇Sc₀.₃₃N", "note": "Its cell has 83 Å², with an electrode strained by up to 1%.", "r²SCAN+rVV10": 1.75, "PBEsol": 1.47, "LDA": 1.41, "RPBE": 1.57, "TASK": 2.15}], "agreement": {"margin": 0.05, "all methods": {"on_each_member's_sign": {"agree": 2, "disagree": 0}, "on_each_pair's_order": {"agree": 1, "disagree": 0}}, "PBEsol against r²SCAN+rVV10": {"on_each_member's_sign": {"agree": 2, "disagree": 0}, "on_each_pair's_order": {"agree": 1, "disagree": 0}, "mean_difference": -0.385, "mean_absolute_difference_as_percent_of_the_mean_size": 15.6, "mean_absolute_difference_in_changes_between_members_as_percent_of_their_mean_size": 14.5}, "LDA against r²SCAN+rVV10": {"on_each_member's_sign": {"agree": 2, "disagree": 0}, "on_each_pair's_order": {"agree": 1, "disagree": 0}, "mean_difference": -0.37, "mean_absolute_difference_as_percent_of_the_mean_size": 14.9, "mean_absolute_difference_in_changes_between_members_as_percent_of_their_mean_size": 4.1}, "RPBE against r²SCAN+rVV10": {"on_each_member's_sign": {"agree": 2, "disagree": 0}, "on_each_pair's_order": {"agree": 1, "disagree": 0}, "mean_difference": -0.29, "mean_absolute_difference_as_percent_of_the_mean_size": 11.7, "mean_absolute_difference_in_changes_between_members_as_percent_of_their_mean_size": 15.2}, "TASK against r²SCAN+rVV10": {"on_each_member's_sign": {"agree": 2, "disagree": 0}, "on_each_pair's_order": {"agree": 1, "disagree": 0}, "mean_difference": 0.615, "mean_absolute_difference_as_percent_of_the_mean_size": 24.8, "mean_absolute_difference_in_changes_between_members_as_percent_of_their_mean_size": 29.7}}}, {"quantity": "the electron barrier at the top electrode, with the polarisation pointing away from it, with HSE06's band edges, in eV", "methods_and_checks": ["Each is a shorted, periodic stack at 0 K, relaxed in r²SCAN+rVV10 in VASP from one domain, with interfaces that the learned potential PET-MAD proposed. The other methods are single points on that structure. The electrodes are strained onto the film, by amounts and in cells that can differ between members. An alloy is one ordered arrangement. A stack with an electrode of pure Fe, Co or Ni has collinear spin, and any other has no spin, even if it's magnetic. A barrier is the distance from the Fermi level to the film's band edge, extrapolated to its outermost cations along the straight line of the electrostatic potential at its middle's atoms, whose slope is the field. In a polar (001) fluorite that line is fitted with a tail from each face, which falls to 31% a plane, so its field is the one that the middle would have without the faces' distortions. The values with HSE06's edges are r²SCAN+rVV10's, moved by HSE06's shift of the edge in the film's bulk, so for one bulk their changes are r²SCAN+rVV10's own. These ideal interfaces miss our marks against measured ones, which are rough, oxidised and full of defects. Our 52 barriers with HSE06's edges are a mean of 0.6 eV (28%) off, counting three that we couldn't calculate as wholly wrong, and their changes between electrodes 0.47 eV (94%), with 71% of signs right. In GaN the Fermi level always came out too near the valence band, by up to 1.2 eV. In our own tests, HSE06 in the whole stack differed from its edges alone by a mean of 0.15 eV, and by up to 0.7 (25%). An electrode twice as thick moved two stacks' barriers by up to 0.07 eV (3%), and Quantum ESPRESSO matched VASP's PBEsol barriers to a mean of 0.01 eV (under 1%). Faces of nearly the same energy can have very different barriers, and the search can miss a lower one. Between HfO₂, Hf₀.₅Zr₀.₅O₂ and ZrO₂ on one electrode, beyond the usual shift between those films, 30% of the barriers differed by over 0.25 eV (14% of their mean), and the worst by 2.5 eV, which can reverse the change on switching. So such a difference may come from the face that was found, and not from the film or electrode."], "members": [{"member": "AlN", "note": "Its cell has 25 Å², with an electrode strained by up to 1%. It has doubts on the k-mesh.", "HSE06's edges on r²SCAN+rVV10's line-up": 3.12}, {"member": "Al₀.₆₇Sc₀.₃₃N", "note": "Its cell has 83 Å², with an electrode strained by up to 1%.", "HSE06's edges on r²SCAN+rVV10's line-up": 1.77}]}, {"quantity": "the electron barrier at the top electrode, with the polarisation pointing away from it, in eV", "methods_and_checks": ["Each is a shorted, periodic stack at 0 K, relaxed in r²SCAN+rVV10 in VASP from one domain, with interfaces that the learned potential PET-MAD proposed. The other methods are single points on that structure. The electrodes are strained onto the film, by amounts and in cells that can differ between members. An alloy is one ordered arrangement. A stack with an electrode of pure Fe, Co or Ni has collinear spin, and any other has no spin, even if it's magnetic. A barrier is the distance from the Fermi level to the film's band edge, extrapolated to its outermost cations along the straight line of the electrostatic potential at its middle's atoms, whose slope is the field. In a polar (001) fluorite that line is fitted with a tail from each face, which falls to 31% a plane, so its field is the one that the middle would have without the faces' distortions. These ideal interfaces miss our marks against measured ones, which are rough, oxidised and full of defects. Our 52 barriers with HSE06's edges are a mean of 0.6 eV (28%) off, counting three that we couldn't calculate as wholly wrong, and their changes between electrodes 0.47 eV (94%), with 71% of signs right. In GaN the Fermi level always came out too near the valence band, by up to 1.2 eV. In our own tests, HSE06 in the whole stack differed from its edges alone by a mean of 0.15 eV, and by up to 0.7 (25%). An electrode twice as thick moved two stacks' barriers by up to 0.07 eV (3%), and Quantum ESPRESSO matched VASP's PBEsol barriers to a mean of 0.01 eV (under 1%). Faces of nearly the same energy can have very different barriers, and the search can miss a lower one. Between HfO₂, Hf₀.₅Zr₀.₅O₂ and ZrO₂ on one electrode, beyond the usual shift between those films, 30% of the barriers differed by over 0.25 eV (14% of their mean), and the worst by 2.5 eV, which can reverse the change on switching. So such a difference may come from the face that was found, and not from the film or electrode."], "members": [{"member": "AlN", "note": "Its cell has 25 Å², with an electrode strained by up to 1%. It has doubts on the k-mesh.", "r²SCAN+rVV10": 3.03, "PBEsol": 2.52, "LDA": 2.62, "RPBE": 2.6, "TASK": 3.88}, {"member": "Al₀.₆₇Sc₀.₃₃N", "note": "Its cell has 83 Å², with an electrode strained by up to 1%.", "r²SCAN+rVV10": 1.43, "PBEsol": 1.15, "LDA": 1.11, "RPBE": 1.25, "TASK": 1.83}], "agreement": {"margin": 0.05, "all methods": {"on_each_member's_sign": {"agree": 2, "disagree": 0}, "on_each_pair's_order": {"agree": 1, "disagree": 0}}, "PBEsol against r²SCAN+rVV10": {"on_each_member's_sign": {"agree": 2, "disagree": 0}, "on_each_pair's_order": {"agree": 1, "disagree": 0}, "mean_difference": -0.395, "mean_absolute_difference_as_percent_of_the_mean_size": 17.7, "mean_absolute_difference_in_changes_between_members_as_percent_of_their_mean_size": 14.4}, "LDA against r²SCAN+rVV10": {"on_each_member's_sign": {"agree": 2, "disagree": 0}, "on_each_pair's_order": {"agree": 1, "disagree": 0}, "mean_difference": -0.365, "mean_absolute_difference_as_percent_of_the_mean_size": 16.4, "mean_absolute_difference_in_changes_between_members_as_percent_of_their_mean_size": 5.6}, "RPBE against r²SCAN+rVV10": {"on_each_member's_sign": {"agree": 2, "disagree": 0}, "on_each_pair's_order": {"agree": 1, "disagree": 0}, "mean_difference": -0.305, "mean_absolute_difference_as_percent_of_the_mean_size": 13.7, "mean_absolute_difference_in_changes_between_members_as_percent_of_their_mean_size": 15.6}, "TASK against r²SCAN+rVV10": {"on_each_member's_sign": {"agree": 2, "disagree": 0}, "on_each_pair's_order": {"agree": 1, "disagree": 0}, "mean_difference": 0.625, "mean_absolute_difference_as_percent_of_the_mean_size": 28.0, "mean_absolute_difference_in_changes_between_members_as_percent_of_their_mean_size": 28.1}}}, {"quantity": "the upward polarisation in the film's middle, as a share of the bulk's at the same strain, after relaxing from the upward state", "methods_and_checks": ["Each is a shorted, periodic stack at 0 K, relaxed in r²SCAN+rVV10 in VASP from one domain, with interfaces that the learned potential PET-MAD proposed. The other methods are single points on that structure. The electrodes are strained onto the film, by amounts and in cells that can differ between members. An alloy is one ordered arrangement. A stack with an electrode of pure Fe, Co or Ni has collinear spin, and any other has no spin, even if it's magnetic. The barriers' changes on switching also miss our mark. Eight are a mean of 0.7 eV (130%) from measured ones, which is worse than guessing no change. SrRuO₃'s screening length on BaTiO₃ is 2.1 and 3.4 times two measured ones. An electrode twice as thick moved two stacks' changes by 0.05 eV (14 and 10%). Faces of nearly the same energy can have very different barriers, and the search can miss a lower one. Between HfO₂, Hf₀.₅Zr₀.₅O₂ and ZrO₂ on one electrode, beyond the usual shift between those films, 30% of the barriers differed by over 0.25 eV (14% of their mean), and the worst by 2.5 eV, which can reverse the change on switching. So such a difference may come from the face that was found, and not from the film or electrode."], "members": [{"member": "AlN", "note": "Its cell has 25 Å², with an electrode strained by up to 1%. It has doubts on the k-mesh.", "r²SCAN+rVV10": 1.0}, {"member": "Al₀.₆₇Sc₀.₃₃N", "note": "Its cell has 83 Å², with an electrode strained by up to 1%.", "r²SCAN+rVV10": 1.02}]}, {"quantity": "the top electrode's electron barrier with the polarisation pointing away from it, less that with it pointing towards it, in eV", "methods_and_checks": ["Each is a shorted, periodic stack at 0 K, relaxed in r²SCAN+rVV10 in VASP from one domain, with interfaces that the learned potential PET-MAD proposed. The other methods are single points on that structure. The electrodes are strained onto the film, by amounts and in cells that can differ between members. An alloy is one ordered arrangement. A stack with an electrode of pure Fe, Co or Ni has collinear spin, and any other has no spin, even if it's magnetic. A barrier is the distance from the Fermi level to the film's band edge, extrapolated to its outermost cations along the straight line of the electrostatic potential at its middle's atoms, whose slope is the field. In a polar (001) fluorite that line is fitted with a tail from each face, which falls to 31% a plane, so its field is the one that the middle would have without the faces' distortions. A cubic electrode on a perovskite starts from one registry in both polarities, and otherwise each polarity has its own lowest interfaces. A change in their bonding can outweigh the imperfect screening, and reverse the sign. The barriers' changes on switching also miss our mark. Eight are a mean of 0.7 eV (130%) from measured ones, which is worse than guessing no change. SrRuO₃'s screening length on BaTiO₃ is 2.1 and 3.4 times two measured ones. An electrode twice as thick moved two stacks' changes by 0.05 eV (14 and 10%). Faces of nearly the same energy can have very different barriers, and the search can miss a lower one. Between HfO₂, Hf₀.₅Zr₀.₅O₂ and ZrO₂ on one electrode, beyond the usual shift between those films, 30% of the barriers differed by over 0.25 eV (14% of their mean), and the worst by 2.5 eV, which can reverse the change on switching. So such a difference may come from the face that was found, and not from the film or electrode."], "members": [{"member": "AlN", "note": "Its cell has 25 Å², with an electrode strained by up to 1%. It has doubts on the k-mesh.", "r²SCAN+rVV10": -0.18, "PBEsol": -0.19, "LDA": -0.18, "RPBE": -0.2, "TASK": -0.15}, {"member": "Al₀.₆₇Sc₀.₃₃N", "note": "Its cell has 83 Å², with an electrode strained by up to 1%.", "r²SCAN+rVV10": -0.32, "PBEsol": -0.32, "LDA": -0.31, "RPBE": -0.32, "TASK": -0.33}], "agreement": {"margin": 0.05, "all methods": {"on_each_member's_sign": {"agree": 2, "disagree": 0}, "on_each_pair's_order": {"agree": 1, "disagree": 0}}, "PBEsol against r²SCAN+rVV10": {"on_each_member's_sign": {"agree": 2, "disagree": 0}, "on_each_pair's_order": {"agree": 1, "disagree": 0}, "mean_difference": -0.005, "mean_absolute_difference_as_percent_of_the_mean_size": 2.0, "mean_absolute_difference_in_changes_between_members_as_percent_of_their_mean_size": 7.1}, "LDA against r²SCAN+rVV10": {"on_each_member's_sign": {"agree": 2, "disagree": 0}, "on_each_pair's_order": {"agree": 1, "disagree": 0}, "mean_difference": 0.005, "mean_absolute_difference_as_percent_of_the_mean_size": 2.0, "mean_absolute_difference_in_changes_between_members_as_percent_of_their_mean_size": 7.1}, "RPBE against r²SCAN+rVV10": {"on_each_member's_sign": {"agree": 2, "disagree": 0}, "on_each_pair's_order": {"agree": 1, "disagree": 0}, "mean_difference": -0.01, "mean_absolute_difference_as_percent_of_the_mean_size": 4.0, "mean_absolute_difference_in_changes_between_members_as_percent_of_their_mean_size": 14.3}, "TASK against r²SCAN+rVV10": {"on_each_member's_sign": {"agree": 2, "disagree": 0}, "on_each_pair's_order": {"agree": 1, "disagree": 0}, "mean_difference": 0.01, "mean_absolute_difference_as_percent_of_the_mean_size": 8.0, "mean_absolute_difference_in_changes_between_members_as_percent_of_their_mean_size": 28.6}}}, {"quantity": "the top electrode's effective screening length, in Å", "methods_and_checks": ["Each is a shorted, periodic stack at 0 K, relaxed in r²SCAN+rVV10 in VASP from one domain, with interfaces that the learned potential PET-MAD proposed. The other methods are single points on that structure. The electrodes are strained onto the film, by amounts and in cells that can differ between members. An alloy is one ordered arrangement. A stack with an electrode of pure Fe, Co or Ni has collinear spin, and any other has no spin, even if it's magnetic. A barrier is the distance from the Fermi level to the film's band edge, extrapolated to its outermost cations along the straight line of the electrostatic potential at its middle's atoms, whose slope is the field. In a polar (001) fluorite that line is fitted with a tail from each face, which falls to 31% a plane, so its field is the one that the middle would have without the faces' distortions. The effective screening length is ε₀ times the barrier's change on switching, over the displacement field's. A cubic electrode on a perovskite starts from one registry in both polarities, and otherwise each polarity has its own lowest interfaces. A change in their bonding can outweigh the imperfect screening, and reverse the sign. The barriers' changes on switching also miss our mark. Eight are a mean of 0.7 eV (130%) from measured ones, which is worse than guessing no change. SrRuO₃'s screening length on BaTiO₃ is 2.1 and 3.4 times two measured ones. An electrode twice as thick moved two stacks' changes by 0.05 eV (14 and 10%). Faces of nearly the same energy can have very different barriers, and the search can miss a lower one. Between HfO₂, Hf₀.₅Zr₀.₅O₂ and ZrO₂ on one electrode, beyond the usual shift between those films, 30% of the barriers differed by over 0.25 eV (14% of their mean), and the worst by 2.5 eV, which can reverse the change on switching. So such a difference may come from the face that was found, and not from the film or electrode."], "members": [{"member": "AlN", "note": "Its cell has 25 Å², with an electrode strained by up to 1%. It has doubts on the k-mesh.", "r²SCAN+rVV10": -0.006}, {"member": "Al₀.₆₇Sc₀.₃₃N", "note": "Its cell has 83 Å², with an electrode strained by up to 1%.", "r²SCAN+rVV10": -0.013}]}, {"quantity": "the field along the polarisation, in MV/cm", "methods_and_checks": ["Each is a shorted, periodic stack at 0 K, relaxed in r²SCAN+rVV10 in VASP from one domain, with interfaces that the learned potential PET-MAD proposed. The other methods are single points on that structure. The electrodes are strained onto the film, by amounts and in cells that can differ between members. An alloy is one ordered arrangement. A stack with an electrode of pure Fe, Co or Ni has collinear spin, and any other has no spin, even if it's magnetic. A barrier is the distance from the Fermi level to the film's band edge, extrapolated to its outermost cations along the straight line of the electrostatic potential at its middle's atoms, whose slope is the field. In a polar (001) fluorite that line is fitted with a tail from each face, which falls to 31% a plane, so its field is the one that the middle would have without the faces' distortions. A cubic electrode on a perovskite starts from one registry in both polarities, and otherwise each polarity has its own lowest interfaces. A change in their bonding can outweigh the imperfect screening, and reverse the sign. The barriers' changes on switching also miss our mark. Eight are a mean of 0.7 eV (130%) from measured ones, which is worse than guessing no change. SrRuO₃'s screening length on BaTiO₃ is 2.1 and 3.4 times two measured ones. An electrode twice as thick moved two stacks' changes by 0.05 eV (14 and 10%). Faces of nearly the same energy can have very different barriers, and the search can miss a lower one. Between HfO₂, Hf₀.₅Zr₀.₅O₂ and ZrO₂ on one electrode, beyond the usual shift between those films, 30% of the barriers differed by over 0.25 eV (14% of their mean), and the worst by 2.5 eV, which can reverse the change on switching. So such a difference may come from the face that was found, and not from the film or electrode."], "members": [{"member": "AlN", "note": "Its cell has 25 Å², with an electrode strained by up to 1%. It has doubts on the k-mesh.", "r²SCAN+rVV10": 0.78, "PBEsol": 0.85, "LDA": 0.82, "RPBE": 0.88, "TASK": 0.67}, {"member": "Al₀.₆₇Sc₀.₃₃N", "note": "Its cell has 83 Å², with an electrode strained by up to 1%.", "r²SCAN+rVV10": 1.44, "PBEsol": 1.41, "LDA": 1.37, "RPBE": 1.42, "TASK": 1.47}], "agreement": {"margin": 0.3, "all methods": {"on_each_member's_sign": {"agree": 2, "disagree": 0}, "on_each_pair's_order": {"agree": 1, "disagree": 0}}, "PBEsol against r²SCAN+rVV10": {"on_each_member's_sign": {"agree": 2, "disagree": 0}, "on_each_pair's_order": {"agree": 1, "disagree": 0}, "mean_difference": 0.02, "mean_absolute_difference_as_percent_of_the_mean_size": 4.5, "mean_absolute_difference_in_changes_between_members_as_percent_of_their_mean_size": 15.2}, "LDA against r²SCAN+rVV10": {"on_each_member's_sign": {"agree": 2, "disagree": 0}, "on_each_pair's_order": {"agree": 1, "disagree": 0}, "mean_difference": -0.015, "mean_absolute_difference_as_percent_of_the_mean_size": 5.0, "mean_absolute_difference_in_changes_between_members_as_percent_of_their_mean_size": 16.7}, "RPBE against r²SCAN+rVV10": {"on_each_member's_sign": {"agree": 2, "disagree": 0}, "on_each_pair's_order": {"agree": 1, "disagree": 0}, "mean_difference": 0.04, "mean_absolute_difference_as_percent_of_the_mean_size": 5.4, "mean_absolute_difference_in_changes_between_members_as_percent_of_their_mean_size": 18.2}, "TASK against r²SCAN+rVV10": {"on_each_member's_sign": {"agree": 2, "disagree": 0}, "on_each_pair's_order": {"agree": 1, "disagree": 0}, "mean_difference": -0.04, "mean_absolute_difference_as_percent_of_the_mean_size": 6.3, "mean_absolute_difference_in_changes_between_members_as_percent_of_their_mean_size": 21.2}}}]}